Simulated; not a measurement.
{"film": "amorphous In–Ga–Zn oxide (In:Ga:Zn = 4:1:1)", "defect": "two H in an oxygen vacancy", "method": "Plane-wave PAW DFT in VASP 6.6.1, with the potentials In_d, Ga_d_GW, Zn, O and H, at 450 eV, in a periodic amorphous cell of about 72 metal atoms, made self-consistent at the one k-point (¼, ¼, ¼). Each run begins with a rough one in PBEsol, which in a charged cell gives a BRMIX warning, as it starts from neutral atoms. Every run is a single point at a structure that r²SCAN relaxed in our DFT code, in a cell that a learned potential had quenched. A defect's structure is a minimum from a search about one site. It needn't be the lowest there, nor its charge the stable one. The cell has one defect for about 100 O, and a uniform background cancels any charge. Its O are matched to the perfect film's by the least movement, which also names any vacant site, and a distance from the defect is from the nearest of that site and its H. r²SCAN and LAK are meta-GGAs, and HSE06 is a screened hybrid. A shift is a core electron's binding energy, as XPS sees it, less its element's mean in the perfect cell. An initial-state shift has no hole, and is that of the depth of r²SCAN's 1s level, for the metals too. A shift with the hole comes from the cost in total energy of taking an electron from one atom's O 1s, In 3d, Ga 2p or Zn 2p shell and out of the cell, while the valence electrons relax, without spin, and the atoms and the other core electrons are held. That cost less the 1s level's depth is set against its mean over eight O, or two atoms of that metal, drawn at random from the perfect cell, and the difference is added to the initial-state shift. A defect's cell is aligned with the perfect one on the levels of the half of the atoms that lie furthest from the defect. The atoms described are any hydroxyl's O, the nearest metal to any H on metal and, where electrons are trapped, the nearby metal or pair of metals whose spheres gain most s electrons in r²SCAN. Beside an H, those must also match the metals that hold the electrons in our DFT code. If that leaves no O or no metal, the most changed one is added, which is that within 4 Å whose 1s level the defect moves most, up or down. In, Ga and Zn count as bonded to O within 2.65, 2.35 and 2.5 Å, and to H within 2.45, 2.2 and 2.25, and H to O within 1.3.", "film's_making": "The film is modelled by 7 cubic, periodic and stoichiometric cells of 174 atoms, with no surface and no hydrogen of their own. A learned potential cooled each from a melt, at 10 K/ps from 1,900 to 700 K, at no pressure. 1 more of this film's cells was dropped for beginning to crystallise. r²SCAN relaxed the cells to zero pressure, though a cube keeps a shear stress of about 1 GPa, and aged them: it put a vacancy (neutral, and +2) or a proton at each O, or a hydride beside each metal atom, relaxed, undid that and relaxed again, and kept any form that was over 0.04 eV lower with no O–O or metal–metal bond. A wider search can still find lower ones. A sputtered or ALD film isn't made so, and its structure may differ.", "known_errors": "An initial-state shift can have the wrong sign beside a defect: in our first 450 or so defects, r²SCAN's hole added 0.4 to 1.0 eV at a hydroxyl, and took 0.3 to 1.0 eV from a metal with trapped electrons, 0.2 ± 0.1 from a hydride's metal and 0.1 ± 0.2 from an O beside a vacancy. Beside a charged defect that was alone, with no free carriers, the shifts would be roughly 0.2 eV higher for each positive charge and lower for each negative one, which can be 100% of them, and that isn't added. The few drawn atoms leave the zero of the shifts with a hole unsure by about 0.04 eV, or 8% of a shift of 0.5 eV. In five defects' cells, a cutoff of 600 eV or four k-points moved r²SCAN's shifts by at most 0.01 eV, or 2% of their mean size. Between gases, such shifts were within about 5% of those of PySCF with all electrons, though each metal had only two or three gases. No larger cell was tried, and no second code has repeated a film.", "lab_check": "Against hydroxyls' measured O 1s shifts in eight crystalline hydroxides and oxyhydroxides, r²SCAN's were 14% (0.16 eV) off on average, mostly too small, which passes our bar of 25%. LAK's and HSE06's were 12% off. In amorphous InGaZnO₄, ZnGa₂O₄ and ZnAl₂O₄, seven separations of O 1s from a metal's line, less the same in that metal's own oxide, were 92% (0.23 eV) off in r²SCAN, which misses that bar, though the sources themselves scatter by 0.1 to 0.3 eV. The shifts of metal–metal bonds in GaSe and InSe had the right sign and were 33% too small, but are too few for a test. No shift at a vacancy or a hydride was checked.", "series": "XPS shifts: pairs of H in oxygen vacancies in amorphous In–Ga–Zn oxide (In:Ga:Zn = 4:1:1)", "cell": {"name": "cell 1, site 98", "atoms_with_no_defect": "In48 Ga12 Zn12 O102", "side_Å": 13.16, "film's_density_g/cm³": 6.37}, "charge": "0", "hydrogen_is": "two H on metals", "metals_about_the_vacant_site_in_the_perfect_film": "In4", "atoms_within_4_Å_of_the_defect_or_described_below,_by_their_numbers_in_this_cell,_xyz_in_Å": "the vacant site: 0.27 -0.03 0.06; H 173: 0.00 0.00 0.00; H 174: 1.39 -2.31 0.15; In 12: 1.32 -4.11 0.57; In 0: 2.33 -0.82 -0.66; In 29: -0.46 1.16 -1.62; In 7: -1.04 -1.68 0.60; In 23: 0.49 0.74 2.15; O 105: 2.33 0.03 1.21; O 116: 2.47 -2.55 -2.06; O 153: 1.15 -0.16 -2.35; O 142: 1.92 -3.45 2.50; O 168: -0.73 -3.70 1.07; O 111: -2.61 -0.36 0.69; O 149: -1.19 2.48 -0.09; O 135: -0.84 -2.31 -1.49; O 123: -0.36 -1.15 2.54; O 154: -2.14 0.27 -2.42; In 35: 0.56 -2.17 -3.00; O 167: 1.15 2.67 1.77; O 118: 1.55 -5.44 -1.13; O 129: -1.55 1.37 2.77; In 21: -2.89 1.81 1.23; O 172: 0.74 2.65 -2.36; In 20: 0.46 -2.64 3.72; In 39: -3.53 -0.37 -1.08; O 93: 4.28 -0.41 -1.26; O 148: 1.85 -6.01 1.44; In 22: 2.57 -4.60 -2.88", "about_this_form": ["The film doesn't go back once this defect is undone, so its changes include a lasting rearrangement."], "atoms": [{"line": "O 1s of atom 123", "is": "the most changed O within 4 Å", "neighbours_(and_how_many_O_each_metal_has)": "In at 2.07 Å (5 O), In at 2.10 Å (5 O), In at 2.12 Å (4 O), In at 2.53 Å (6 O)", "from_the_defect_Å": 2.79, "in_the_perfect_film": "In at 2.11 Å (4 O), In at 2.19 Å (5 O), In at 2.20 Å (6 O), In at 2.21 Å (5 O)", "moved_from_there_Å": 0.1, "initial-state_shift_in_r²SCAN_eV": 0.09, "of_which_the_change_from_the_perfect_film_eV": -0.62, "shift_with_the_hole_eV": {"r²SCAN": -0.02, "LAK": -0.03, "HSE06": -0.02}}, {"line": "In 3d of atom 29", "is": "the nearest metal to an H on metal", "neighbours": "O at 2.06, 2.06, 2.16 and 2.20 Å; H at 2.05 Å; nearest metal Ga at 3.23 Å", "from_the_defect_Å": 2.05, "in_the_perfect_film": "O at 2.08, 2.08, 2.14, 2.17 and 2.25 Å; nearest metal Ga at 3.26 Å", "moved_from_there_Å": 0.05, "initial-state_shift_in_r²SCAN_eV": 0.24, "of_which_the_change_from_the_perfect_film_eV": 0.28, "shift_with_the_hole_eV": {"r²SCAN": 0.07, "LAK": 0.09, "HSE06": 0.08}}, {"line": "In 3d of atom 12", "is": "the nearest metal to an H on metal", "neighbours": "O at 2.13, 2.14, 2.16 and 2.17 Å; H at 1.84 Å; nearest metal In at 3.17 Å", "from_the_defect_Å": 1.84, "in_the_perfect_film": "O at 2.13, 2.13, 2.13, 2.15 and 2.17 Å; nearest metal Zn at 3.18 Å", "moved_from_there_Å": 0.25, "initial-state_shift_in_r²SCAN_eV": 0.57, "of_which_the_change_from_the_perfect_film_eV": 0.27, "shift_with_the_hole_eV": {"r²SCAN": 0.32, "LAK": 0.35, "HSE06": 0.34}}], "other_atoms_within_4_Å": {"columns": "the atom (and its neighbours), its distance from the defect in Å, its initial-state shift in r²SCAN, and the change in that from the perfect film, in eV", "rows": ["In 0 (4 O and 1 H, was 5 O) 1.94 0.53 0.47", "In 7 (4 O and 1 H, was 5 O) 2.06 0.51 0.17", "In 23 (5 O and 1 H, was 5 O) 2.23 -0.28 -0.14", "O 105 (In3) 2.35 -0.26 0.20", "O 116 (In4, was In3) 2.47 -0.04 -0.12", "O 153 (In3Ga) 2.57 0.40 0.23", "O 142 (In3) 2.66 -0.53 -0.59", "O 168 (In2Ga) 2.69 0.21 -0.20", "O 111 (In3) 2.73 -0.33 -0.12", "O 149 (In4) 2.76 -0.29 0.17", "O 135 (In2Ga) 2.77 0.24 0.08", "O 154 (In3) 3.24 -0.10 0.09", "In 35 (5 O) 3.27 0.45 -0.08", "O 167 (In4) 3.32 -0.34 -0.13", "O 118 (In3Zn) 3.38 0.52 0.13", "O 129 (In3) 3.46 -0.66 -0.22", "In 21 (6 O) 3.63 -0.36 0.21", "O 172 (In2Ga) 3.63 -0.27 -0.03", "In 20 (5 O, was 4 O) 3.70 0.10 -0.59", "In 39 (5 O, was 4 O) 3.71 -0.10 -0.05", "O 93 (In2Zn2) 3.74 -0.01 -0.17", "O 148 (In3Zn) 3.94 0.08 0.23", "In 22 (6 O, was 5 O) 3.98 -0.04 -0.18"]}, "initial-state_shifts_in_r²SCAN_of_the_cell's_101_O": {"mean_change_from_the_perfect_film_of_the_16_within_4_Å_eV": -0.07, "greatest_eV": {"here": 0.81, "at_the_same_sites_in_the_perfect_film": 0.9}, "number_over_+0.8_eV": {"here": 1, "at_the_same_sites_in_the_perfect_film": 1}}, "mean_seconds_for_one_hole_on_16_vCPUs,_with_the_last_two_starting_from_r²SCAN's_orbitals": {"the start in PBEsol": 250, "r²SCAN": 384, "LAK": 488, "HSE06": 2506}, "run_times": ["r²SCAN ground state, with core levels and field gradients, in VASP, 2 runs (174 to 175 atoms): 475 to 549 s each on 16 vCPUs (Intel Xeon).", "single points with a core hole in r²SCAN, then LAK, then HSE06, in VASP, 3 runs (175 atoms): 3,411 to 3,961 s each on 16 vCPUs (AMD EPYC, Intel Xeon).", "LAK ground state, with core levels and field gradients, in VASP (175 atoms): 930 s on 16 vCPUs (AMD EPYC).", "HSE06 ground state, with core levels and field gradients, in VASP (175 atoms): 2,990 s on 16 vCPUs (AMD EPYC)."]}